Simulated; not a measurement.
{"formula": "MnNi5", "space_group": "Cm", "property": "magnetocrystalline anisotropy and orbital moments", "method": {"name": "r²SCAN with spin–orbit coupling, in the projected form, by second variation, summed by tetrahedra", "program": "dft", "known_error": "On 20 ferromagnetic metals in our tests, given their measured structures and orders, it had the measured easy direction for 16 and the anisotropy constant within a factor of two for 10, but another order can reverse its sign. r²SCAN has no unique form for spins that can tilt. On 60 random magnets with small cells, in the DFT code but with smearing, older PAW data and coarser k-meshes, the spin–orbit part in its multicollinear form, which we trust less, differed from the projected form's by a median of 21%, and had the other sign for 6. In the projected form, second variation came within 10% of self-consistent runs for 56 of the 58 of those that had both."}, "notes": ["The anisotropy is for 0 K, and includes the dipolar energy. We haven't tested the orbital moments against measurements.", "An element's sites are numbered as they come in the structure.", "The remaining notes are on the crystal's structure and ground state.", "r²SCAN can give a metal moments that are too large, or that the real one lacks, and can choose the wrong order."], "caution": "Some of these results are doubtful; see the notes after them.", "structure": {"cell": {"a": 9.169, "b": 2.548, "c": 5.903, "beta": 105.94}, "sites": [["Mn", "2a", 0, 0, 0], ["Ni", "2a", 0.0491, 0, 0.6], ["Ni", "2a", 0.3301, 0, 0.663], ["Ni", "2a", 0.3812, 0, 0.274], ["Ni", "2a", 0.6631, 0, 0.3352], ["Ni", "2a", 0.7209, 0, 0.9385]], "relaxed_in": "r²SCAN", "starting_structure": "a calculated one from the Alexandria database"}, "values": {"anisotropy_constant_MJ_per_m3": 0.047, "anisotropy_energy_meV_per_magnetic_atom": 0.0032, "easy_axis": "[−0.32 0 1]", "hard_axis": "[0.95 0 1]", "direction_is_clear_of_the_k_point_error": false, "spin_magnetisation_T": 1.27, "orbital_moments_μB": {"spins along [−0.32 0 1]": {"Mn": 0.015, "Ni1": 0.055, "Ni2": 0.047, "Ni3": 0.05, "Ni4": 0.049, "Ni5": 0.047}, "spins along b": {"Mn": 0.019, "Ni1": 0.052, "Ni2": 0.04, "Ni3": 0.049, "Ni4": 0.045, "Ni5": 0.044}}}, "ground_state": {"method": "r²SCAN", "program": "dft", "energy_above_hull_meV_per_atom": 86, "magnetic_order": "ferromagnetic"}, "notes_on_the_results": {"notes": ["Spin–orbit coupling is added to the collinear state by second variation. In r²SCAN the spin moments within atomic spheres are Mn 3.55, Ni1 0.84, Ni2 0.71, Ni3 0.82, Ni4 0.80, Ni5 0.79 μB. The magnetic atoms are taken to be those of Mn, Ni1, Ni2, Ni3, Ni4 and Ni5.", "The easiest direction comes out as [−0.32 0 1]. Spins along b cost 0.0032 meV per magnetic atom more, and along [0.95 0 1], the hardest, 0.0179. The barrier between the first two is K = 0.047 MJ/m³, to within about 0.054 from the k-points and how they are summed. K is too near its error, so which direction is easier isn't settled.", "In meV per magnetic atom, the energy along b less that along [−0.32 0 1] is made of +0.0102 from spin–orbit coupling in second variation with smearing, +0.0059 from removing the smearing and −0.0129 from the dipolar fields between the atoms (without a sample's shape). Half the change in each element's spin–orbit energy is Mn −0.0251, Ni +0.0347. That splits what two elements cause together equally between them, and would add up to the first part if second order were exact. The shares leave out what removing the smearing adds, so they are at best a rough guide to which element causes the anisotropy.", "Orbital moments are means over a site's atoms, projected on orthogonalised (Löwdin) atomic orbitals, in second variation, and positive where parallel to the atom's spin.", "The anisotropy field 2|K|/M would be 0.093 T and the hardness 0.19, but no field, magnetic hardness or energy product is given as a value, since K's sign isn't settled.", "The elements' parts nearly cancel, so second variation may be far off a self-consistent result.", "The dipolar part is summed over the spin density of the run without spin–orbit coupling. It leaves out each atom's field on itself, taking an atom to be all the points that lie nearest to it. With touching spheres as the atoms, it would be −0.0131 meV per magnetic atom, in place of −0.0129.", "In its projected form, r²SCAN sees the spin density only along the direction that is being tested, so a tilt of the spins away from that direction has no exchange field.", "The finest k-mesh has 17,280 points. The directions' energies are summed on it by tetrahedra, which have no smearing but converge more slowly with the k-mesh. The density, the spin and orbital moments and the elements' shares have a Gaussian smearing of 0.1 eV. The PAW data and the cutoff, of 528 eV, are the defaults of the DFT code.", "The remaining notes are on the crystal's structure and ground state.", "Another structure of this formula, one from Alexandria in space group Cmmm, lies 79 meV per atom below the crystal."]}, "run_times": {"this_property": ["r²SCAN single point (6 atoms, 640 k-points, spin-polarised): 25 s on 8 vCPUs (Intel Xeon).", "NumPy and SciPy, dipolar sum over the spin density: 2 s on 8 vCPUs (Intel Xeon).", "r²SCAN single point with force-theorem magnetic anisotropy, continued from the converged state, 2 runs (6 atoms, 640 k-points, spin-polarised): 4.6 min (5,120-point k-mesh for the non-self-consistent bands) and 12 min (17,280-point k-mesh for the non-self-consistent bands) on 8 vCPUs (Intel Xeon).", "Together these used 2.3 vCPU-hours."]}}